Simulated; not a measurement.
{"formula": "Dy2O2(CN2)", "space_group": "P-3m1", "property": "surface energy and band edges", "of": {"face": "(0 1 -1 1)", "termination": "O, with N at 0.36 Å beneath it as cut"}, "method": {"name": "r²SCAN on a slab, with HSE06 for the band edges that are marked so", "program": "our DFT code", "known_error": "In our tests on ten faces, ionisation energies were on average 0.4 eV off in HSE06 and 0.8 in r²SCAN, and up to 1.1 and 1.7 too low (MgO), and seven faces' affinities 0.3 and 0.4 eV off on average, and up to 0.9 and 1.2; the surface energy is untested."}, "notes": ["The band edges are the crystal's own, and leave out the face's states in the gap.", "The cut breaks 6.2 Dy–N (2.56 Å) and 6.2 Dy–O (2.22 Å) bonds per nm², for the two new faces together.", "The band edges leave out the 4f levels of Dy, which may really lie in the gap and set the ionisation energy or the affinity.", "The slab is bare and stoichiometric. A learned potential (PET-OMat) chose its cut and starting positions, from which r²SCAN relaxed it, with its middle held. A reconstruction may have been missed.", "The remaining notes are on the crystal's structure and ground state.", "Dy is calculated as trivalent, with its 4f electrons held in the core, so their moment and levels are left out. Its PAW file is pslibrary's, regenerated with an added f projector that was set by agreement with VASP.", "The gap in r²SCAN is usually too narrow, but the 4f levels that are left out, above all Pr's and Tb's, can really lie inside a wide gap, and make the real one narrower still."], "caution": "Some of these results are doubtful; see the notes after them.", "structure": {"cell": {"a": 3.705, "c": 8.156}, "sites": [["Dy", "2d", "1/3", "2/3", 0.3229], ["C", "1a", 0, 0, 0], ["O", "2d", "1/3", "2/3", 0.6026], ["N", "2c", 0, 0, 0.1504]], "relaxed_in": "r²SCAN", "starting_structure": "a calculated one from the Materials Project", "slab": {"atoms": 42, "thickness_A": 17.9, "surface_cell": {"a": 3.71, "b": 8.96, "gamma": 101.9}}}, "values": {"surface_energy_J_per_m2": 0.8, "ionisation_energy_eV": 5.89, "electron_affinity_eV": 1.54, "ionisation_energy_hse06_eV": 6.43, "electron_affinity_hse06_eV": 1.25, "gap_at_face_eV": 4.08, "filled_surface_states_above_valence_top_eV": 0.27, "tensile_surface_stress_averaged_over_directions_N_per_m": 1.4, "outer_atoms_move_out_from_slab_middle_A": {"O": -0.04}}, "ground_state": {"method": "r²SCAN", "program": "our DFT code", "energy_above_hull_meV_per_atom": 0, "magnetic_order_without_4f_moments": "none"}, "notes_on_the_results": {"notes": ["The surface stress isn't converged with thickness: a thinner slab gives 0.9 N/m."]}, "run_times": {"this_property": ["The learned potential PET-OMat, first guess at the structure, which DFT may not use (7 atoms): 13 s on 4 vCPUs (Intel Xeon).", "The learned potential PET-OMat, screening and relaxations of candidate slabs, 3 runs (at most 128 atoms): from 28 s (1 face) to 6.6 min (12 faces) on 16 vCPUs (AMD EPYC), summing to 8.9 min.", "Our DFT code, r²SCAN relaxation in a fixed cell, 5 runs (cell with vacuum): from 4 s (21 atoms, 25 k-points, 2 steps) to 31 s (56 atoms, 9 k-points, 7 steps) on 16 vCPUs (AMD EPYC), summing to 93 s.", "Our DFT code, r²SCAN relaxation in a fixed cell (14 atoms, 25 k-points, cell with vacuum, 6 steps): 10 s on 4 vCPUs (AMD EPYC).", "Our DFT code, r²SCAN single point, 9 runs: from 5 s (7 atoms, 108 k-points) to 27 s (56 atoms, 4 k-points, cell with vacuum) on 4 vCPUs (AMD EPYC), summing to 1.9 min.", "Our DFT code, r²SCAN single point, 3 runs (cell with vacuum): from 14 s (42 atoms, 18 k-points) to 20 s (84 atoms, 9 k-points) on 16 vCPUs (AMD EPYC), summing to 52 s.", "Our DFT code, r²SCAN single point with band energies, 2 runs (cell with vacuum): 28 s (84 atoms, 9 k-points, bands at 13 k-points) and 35 s (42 atoms, 18 k-points, bands at 32 k-points) on 16 vCPUs (AMD EPYC).", "Our DFT code, r²SCAN single point with band energies, 3 runs: from 5 s (7 atoms, 75 k-points, bands at 1 k-point) to 16 s (21 atoms, 36 k-points, bands at 16 k-points, cell with vacuum) on 4 vCPUs (AMD EPYC), summing to 26 s.", "Our DFT code, HSE06 single point with band energies (7 atoms, 75 k-points, bands at 2 k-points): 12 s on 16 vCPUs (AMD EPYC).", "Our DFT code, HSE06 single point, 3 runs (cell with vacuum): from 21 s (14 atoms, 16 k-points) to 15 min (56 atoms, 4 k-points) on 16 vCPUs (AMD EPYC), summing to 18 min.", "Together these used 8.3 vCPU-hours.", "These runs were for 3 cuts of its faces together."]}}